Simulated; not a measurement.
{"title": "Selective deposition: a molecule's loss from a full layer of triazole [1,2,4-triazole] on amorphous SiO₂ with 4.1 OH per nm², by heat", "notation": "A star marks what is bound to the surface. Where an atom or a bond is called the face's, it may be the layer's.", "scope": "Only a few sorts of loss were searched, and “the by-product” is whatever leaves the layer. The molecule's going back as it came isn't among them. A step that takes a proton of the face's was tried only for a molecule with one nearby. What leaves may be another tautomer than the inhibitor's.", "series": [{"series": "Selective deposition: a molecule's loss from a layer of triazole [1,2,4-triazole] on each surface, by heat", "what_changes": "the surface"}, {"series": "Selective deposition: a molecule's loss from a layer of each inhibitor on amorphous SiO₂ with 4.1 OH per nm², by heat", "what_changes": "the inhibitor"}], "method": {"slab": "The slab was cut from a glass that the learned potential PET-MAD-S 1.6 quenched from the melt, and that r²SCAN+rVV10 relaxed to zero stress. Its lower part is held, and the cut bonds there are capped with H or OH. That potential chose which silanols to condense, and annealed the top, and r²SCAN+rVV10 then chose among several forms. It carries a layer of C₂H₂N₃ from triazole, held by N–Si bonds, in place of some of the face's OH (triazole + OH* → C₂H₂N₃* + H₂O), with 5 in the cell, or 3.4 per nm². Learned potentials proposed that packing, and it's full by our own criterion. For each sort of loss up to three molecules were tried, from the half that the potential finds better held (or the nearest pairs, for a disulfide), and the easiest is given. A weaker one may go sooner, and the last ones later. For this record DFT relaxed all but the 34 held atoms of the slab's 126 (Si₂₉C₁₀H₁₇N₁₅O₅₅), in a periodic cell of 12.05 by 12.04 Å at 91° (1.45 nm²) that is 30 Å high.", "dft": "Plane-wave PAW DFT, with a cutoff of 540 eV (around which the plane waves fade out), the Γ point alone, Gaussian smearing of 0.01 eV and a dipole correction. Each gas is one molecule in a box, at the same cutoff. Structures were converged on r²SCAN+rVV10's own forces, to 0.03 eV/Å unless a doubt says otherwise, by our optimiser, in which a learned potential only chooses the next point. Each energy is then a single point with a search for lower electronic states, magnetic ones included. The values in HSE06-D3(BJ), optB88-vdW, rev-vdW-DF2 and ωB97M-V are such single points on r²SCAN+rVV10's structures, and not those methods' own minima or saddles.", "search_for_reactions": "The sorts of reaction were chosen by rule, from the molecule's groups and the face's sites. Each was searched with the potential PET-MAD (PET-MAD-S 1.6, learned from r²SCAN without spin), with D3(BJ) added, from many conformers at a few sites of each kind, by climbing from half-made bonds and by driving them. DFT followed the likeliest paths of the likeliest sorts, going by their tops and by how firmly their products are held. A product is its own path's, and a lower one may lie at another site. A saddle has a negative curvature in DFT, and was followed down on both sides. No barrier was searched for between the layer and a path's own start. A lower path, or another reaction altogether, may exist.", "warnings": "The optimiser's points go through the program's interface for dynamics, which can warn of a trajectory's energy whenever the search jumps to an unrelated structure. A real change of electronic state at a given structure shows against its single point, and is then listed as a doubt.", "states": "All of these are r²SCAN+rVV10's, unless a key names another method. An atom's number is its place in the cell, and a bonded neighbour is any atom within about 1.3 times the sum of the covalent radii, which at a saddle can be a mere contact. Energies count from the surface before the step, with any arriving gas far away. An imaginary wavenumber is from DFT's curvature along a direction that the optimiser's model gave, so its size is a lower limit. A slab's gap and edges are those of the whole thin slab at its k-points, surface states and underside included, so they aren't the material's own. Where a molecule has no bound empty level, its LUMO is a state of its box. The dipole is the whole cell's, and is positive where its positive end is on top. Lists of vibrations hold the other atoms still, and so can give a smaller imaginary one. Positions are those of the molecule and the atoms that hold it, with the vacuum along +z."}, "known_errors": ["This method's transition states missed our check against measurements: r²SCAN+rVV10 put 18 of 19, mostly of small molecules on silicon and metals, lower against the gas than experiments do, and was off by 0.38 eV on average (76% of their mean size, or 3.7 decades in a rate at 250 °C), and rev-vdW-DF2 by 0.30 eV (59%). A second check judged r²SCAN+rVV10's mean errors by pass marks that we fixed beforehand. Its measurements are mostly of small molecules, and its desorptions mostly of weakly bound ones, near 200 K. The 55 free-energy barriers to desorption from metals were 22% off, mostly too high, which passes, but is no better than guessing one value for all (rev-vdW-DF2 was 30% off, mostly too low, and misses). Without Au and Ag r²SCAN+rVV10's error is 32%, which would miss. The 31 on bare oxides and graphite were 18% off, which passes (rev-vdW-DF2 was 29% off, and misses). The 20 prefactors of desorption were 1.5 decades off, mostly too high, which only just passes, but is no better than guessing one value for all. The 16 free-energy barriers to a first reaction on metals were 26% off, mostly too low, which misses (rev-vdW-DF2 was 26% off, mostly too low, and misses). The 14 free-energy barriers to a layer's decomposition on metals were 51% off, mostly too high, which misses, and is no better than guessing one value for all (rev-vdW-DF2 was 50% off, and misses). The worst was four times too high, in a perfect layer that left its fragments no free site, and 3 more layers gave no value. The 10 chances that a precursor reacts at a collision were 4.2 decades off, too high in 8, which misses, and is no better than guessing one value for all (rev-vdW-DF2 was 4.0 decades off, too high in 8, and misses). About half of those references are our estimates from the dose that saturates a face, whereas the calculation is for its best site. The 12 chances that H₂ or CH₄ reacts at a collision with a metal were 1.6 decades off, too high in 12, which passes (rev-vdW-DF2 was 1.0 decades off, too high in 10, and passes). The 43 full layers' densities were 27% off, which misses. On metals the outcome was right for 42 of 43 molecules that react on heating, and 18 of 27 that leave whole, which misses. Another 5 of its slowest cases hadn't ended. No rate was checked for a precursor of Mo, Ru or Hf, on a native oxide, or for any precursor on a layer.", "Outside the rates, energies are electronic ones, extrapolated to no smearing, with no zero-point, thermal or entropy terms and no spin–orbit coupling. They hold for this slab and coverage, and the slab's size wasn't varied for this case.", "The layer is one small, perfect patch, and its neighbours' rearranging adds noise to every energy. A molecule beside a gap, a step or an earlier loss may go much sooner. One that has made further bonds to the face or to its neighbours, which this layer leaves out, may go much later.", "These are calculated steps on ideal slabs, and no forecast of whether or where a film grows, even where the methods agree. A rule that we built on such steps called 22 of 50 published cases of selective deposition rightly (44%), where always saying “no selectivity” gets 25.", "The SiO₂ slab isn't in its lowest form. The values here count from the slab as it was prepared, unless they say otherwise."], "doubts": ["This is one patch of 1.5 nm² of one glass, whose sites differ from each other and from other patches'. It has strained small rings, and hollows about 5 Å deep.", "Some of these results are doubtful; see the notes after them."], "reactions": [{"sort": "leaving with a proton of the face's", "equation": "C₂H₂N₃* + H* → triazole", "reacting_bonds": {"where_the_path's_search_began": "with the proton of an OH bonded to one Si, for the third molecule that was tried", "bonds_to_form": ["H91–N95", "O90–Si79"], "bonds_to_break": ["O90–H91", "N96–Si79"]}, "outcome": "One saddle was found on the path. After that the atoms had to be dragged into the product's bonding, and fell out of it when they were let go, so the path's end is no minimum. The path's end lies 0.77 eV above the saddle, so the whole step needs more than its barrier.", "doubts": ["Some of these results are doubtful; see the notes after them."], "values": [{"quantity": "energy of the highest saddle, from the surface before it", "eV": {"r²SCAN+rVV10": 1.0, "HSE06-D3(BJ)": 0.98, "optB88-vdW": 0.98, "rev-vdW-DF2": 0.91, "ωB97M-V": 1.09}, "agreement": "The slab's 5 methods with dispersion agree on the sign, and span 0.18 eV, or 18% of r²SCAN+rVV10's value."}, {"quantity": "reaction energy with the by-product in the gas, from the surface before it", "eV": {"r²SCAN+rVV10": 2.02, "HSE06-D3(BJ)": 1.97, "optB88-vdW": 2.08, "rev-vdW-DF2": 1.86, "ωB97M-V": 2.05}, "agreement": "The slab's 5 methods with dispersion agree on the sign, and span 0.22 eV, or 11% of r²SCAN+rVV10's value."}], "notes": ["Where two minima follow each other on the path, the saddle between them wasn't located. They can differ in conformation or in bonding."], "states": [{"state": "the path's start", "is": "a minimum", "energy_eV": 0.14, "lengths_Å": {"H91–N95": 1.71, "O90–Si79": 3.27, "O90–H91": 1.0, "N96–Si79": 1.76}}, {"state": "the saddle", "is": "a saddle", "energy_eV": 1.0, "lengths_Å": {"H91–N95": 1.06, "O90–Si79": 2.21, "O90–H91": 1.56, "N96–Si79": 1.84}, "angles_deg": {"O90–H91–N95": 134, "H91–O90–Si79": 93, "N96–Si79–O90": 80}, "imaginary_wavenumber_per_cm": 173, "bonded_neighbours_Å": {"Si79": "O70 1.63, O68 1.64, O80 1.68, O90 2.21, N96 1.84, Si72 2.57", "O90": "Si72 1.59, Si79 2.21", "H91": "N95 1.06", "N95": "H91 1.06, C94 1.32, N96 1.35", "N96": "C92 1.35, N95 1.35, Si79 1.84"}, "bader_charges_e": {"Si79": 3.3, "O90": -1.59, "H91": 0.58, "N95": -0.87, "N96": -1.07}, "gap_eV": {"r²SCAN+rVV10": 3.95, "HSE06-D3(BJ)": 4.93}, "dipole_e_Å": -0.75}, {"state": "intermediate 1", "is": "a minimum", "energy_eV": 0.81, "lengths_Å": {"H91–N95": 1.01, "O90–Si79": 1.76, "O90–H91": 2.35, "N96–Si79": 1.95}, "other_bonds_since_the_reactants": "Si72–Si79 formed"}, {"state": "the path's end", "is": "no minimum, but the point to which the atoms were dragged", "energy_eV": 1.78, "lengths_Å": {"H91–N95": 1.01, "O90–Si79": 1.67, "O90–H91": 4.23, "N96–Si79": 4.31}, "other_bonds_since_the_reactants": "Si72–Si79 formed"}, {"state": "the surface after the step", "is": "a minimum", "lengths_Å": {"O90–Si79": 1.67}, "bonded_neighbours_Å": {"Si79": "O80 1.63, O68 1.63, O70 1.64, O90 1.67, Si72 2.33", "O90": "Si72 1.66, Si79 1.67"}, "bader_charges_e": {"Si79": 3.32, "O90": -1.65}, "gap_eV": {"r²SCAN+rVV10": 5.0, "HSE06-D3(BJ)": 5.82}, "band_edges_from_the_vacuum_eV": {"r²SCAN+rVV10": {"highest_filled": -7.54, "lowest_empty": -2.54}, "HSE06-D3(BJ)": {"highest_filled": -8.13, "lowest_empty": -2.32}}, "dipole_e_Å": -1.04, "other_bonds_since_the_reactants": "Si72–Si79 formed"}, {"state": "the leaving gas", "is": "a molecule of C₂H₃N₃", "lengths_Å": {"H91–N95": 1.01}, "bonded_neighbours_Å": {"H91": "N95 1.01", "N95": "H91 1.01, C94 1.34, N96 1.35", "N96": "C92 1.32, N95 1.35"}, "bader_charges_e": {"H91": 0.45, "N95": -0.85, "N96": -0.7}, "homo_lumo_gap_eV": {"r²SCAN+rVV10": 6.06, "HSE06-D3(BJ)": 6.97}}], "vibrations_at_its_top": {"method": "r²SCAN+rVV10, harmonic, with imaginary wavenumbers written as negative", "moving_atoms": "C2H3N3O3Si2", "zero_point_energy_less_the_reactants_eV": -0.01, "wavenumbers_per_cm": [3282, 3238, 2815, 1521, 1468, 1374, 1345, 1252, 1228, 1162, 1140, 1046, 991, 965, 944, 933, 923, 913, 876, 835, 683, 672, 665, 656, 608, 549, 435, 429, 393, 320, 308, 248, 223, 196, 151, 108, 90, 47, -160]}, "positions_Å": {"the saddle": "O68 11.73 6.05 13.36; O70 9.64 7.17 14.72; Si72 8.65 5.87 14.45; Si79 11.12 6.49 14.82; O80 12.07 7.78 15.32; O90 9.75 4.76 14.74; H91 10.55 3.98 15.84; C92 12.74 5.73 17.12; N93 12.94 4.70 17.92; C94 12.07 3.78 17.49; N95 11.37 4.23 16.47; N96 11.77 5.49 16.21; H97 13.25 6.68 17.16; H98 11.94 2.79 17.92", "the surface after the step": "O68 11.67 6.19 13.17; O70 9.66 7.75 14.18; Si72 8.67 6.46 14.55; Si79 10.98 6.81 14.51; O80 12.10 7.63 15.35; O90 9.98 5.62 15.13"}, "notes_on_the_results": {"doubts": ["Another proposed path, which might be lower, came to nothing in DFT. The path has a hump, at which no saddle was found."]}}], "rates": {"about": "Rates are by transition-state theory, from each named method's energies on r²SCAN+rVV10's structures, with a value for each temperature. The spread is the range of the methods' logarithms. rev-vdW-DF2 and optB88-vdW are close kin, so their agreement shows little. Gases are ideal, with their translation, rigid rotation, symmetry number and spin. Calculated vibrations are r²SCAN+rVV10's harmonic ones, of the whole molecule and of the surface's light atoms that it engages. A small imaginary one counts as real, and any under 50 cm⁻¹ is raised to that. Every site is taken to cover 0.2 nm², to match the calculated one, to ignore its neighbours and to trap each molecule that strikes it while it's empty. Desorption follows from that by detailed balance. “At once” marks a constant over kT/h, about 10¹³ s⁻¹, where this theory fails and no spread is given. A reaction's rate is how fast an unreacted site is converted for good, if that were its only reaction. A layer's group that leaves as a molecule counts as lost only once it's in the gas. Tunnelling, other conformers and a weakly bound molecule's free gliding are left out, so the spread isn't the whole error. These are single steps on an ideal face, and not rates of growth.", "celsius": [150, 250, 350, 450], "reactions": [{"equation": "C₂H₂N₃* + H* → triazole", "vibrations": "calculated", "over_its_transition_state": {"log10_prefactor_per_second_at_250_C": 12.6, "arrhenius_activation_energy_eV_at_250_C": {"r²SCAN+rVV10": 1.0, "rev-vdW-DF2": 0.9, "optB88-vdW": 0.97, "HSE06-D3(BJ)": 0.97, "ωB97M-V": 1.08}, "log10_rate_constant_per_second": {"r²SCAN+rVV10": [0.7, 3.0, 4.5, 5.6], "rev-vdW-DF2": [1.9, 4.0, 5.3, 6.3], "optB88-vdW": [1.0, 3.2, 4.7, 5.8], "HSE06-D3(BJ)": [1.0, 3.2, 4.7, 5.8], "ωB97M-V": [-0.3, 2.2, 3.8, 5.1], "spread": [2.2, 1.8, 1.5, 1.2]}}, "log10_rate_per_site_per_second": {"r²SCAN+rVV10": [-5.5, -1.1, 1.9, 4.0], "rev-vdW-DF2": [-3.6, 0.4, 3.2, 5.1], "optB88-vdW": [-6.2, -1.7, 1.4, 3.6], "HSE06-D3(BJ)": [-4.9, -0.6, 2.3, 4.4], "ωB97M-V": [-5.9, -1.4, 1.6, 3.7], "spread": [2.6, 2.1, 1.8, 1.5]}}]}, "notes_on_the_results": {"doubts": ["The step C₂H₂N₃* + H* → triazole uses up a cell's 1 remaining acidic H, so by itself it can take at most 1 of its 5 molecules, and only thins the layer.", "The layer is crowded, in that its weakest molecule gains 0.6 eV less than a lone one in r²SCAN+rVV10. Any one molecule's loss can relieve that, so a fast loss may only thin the layer."]}, "run_times": ["r²SCAN+rVV10 relaxation, with the learned potential PET-MAD choosing the steps, 2 runs (118 to 126 atoms): 61 to 80 s each on 16 vCPUs (AMD EPYC, Intel Xeon).", "r²SCAN+rVV10 single point, with a search for lower electronic states, 6 runs (118 to 126 atoms): 54 to 266 s each on 16 vCPUs (AMD EPYC, Intel Xeon).", "search for the step's paths with the learned potential PET-MAD and D3(BJ) (126 atoms): 3,871 s on 32 vCPUs (Intel Xeon).", "r²SCAN+rVV10 search for saddles and their ends in the DFT code, with the learned potential PET-MAD choosing the steps (126 atoms): 2,476 s on 16 vCPUs (AMD EPYC).", "r²SCAN+rVV10 relaxation of a molecule in the DFT code, with the learned potential PET-MAD choosing the steps (8 atoms): 21 s on 8 vCPUs (AMD EPYC).", "r²SCAN+rVV10 single point of a molecule in the DFT code, with a search for lower electronic states (8 atoms): 38 s on 8 vCPUs (AMD EPYC).", "rev-vdW-DF2 single point of a molecule in the DFT code, with a search for lower electronic states (8 atoms): 44 s on 8 vCPUs (Intel Xeon).", "optB88-vdW single point of a molecule in the DFT code, with a search for lower electronic states (8 atoms): 42 s on 8 vCPUs (Intel Xeon).", "HSE06-D3(BJ) single point of a molecule in the DFT code, with a search for lower electronic states (8 atoms): 50 s on 8 vCPUs (Intel Xeon).", "ωB97M-V single point of a molecule in the DFT code, with a search for lower electronic states (8 atoms): 148 s on 8 vCPUs (Intel Xeon).", "rev-vdW-DF2 single point, with a search for lower electronic states (126 atoms): 48 s on 16 vCPUs (AMD EPYC).", "optB88-vdW single point, with a search for lower electronic states (126 atoms): 38 s on 16 vCPUs (AMD EPYC).", "HSE06-D3(BJ) single point, with a search for lower electronic states (126 atoms): 176 s on 16 vCPUs (AMD EPYC).", "ωB97M-V single point, with a search for lower electronic states (126 atoms): 1,028 s on 16 vCPUs (Intel Xeon).", "rev-vdW-DF2 single points on 2 structures in the DFT code, with a search for lower electronic states (126 atoms): 84 s on 16 vCPUs (AMD EPYC).", "optB88-vdW single points on 2 structures in the DFT code, with a search for lower electronic states (126 atoms): 117 s on 16 vCPUs (AMD EPYC).", "HSE06-D3(BJ) single points on 2 structures in the DFT code, with a search for lower electronic states (126 atoms): 831 s on 16 vCPUs (Intel Xeon).", "ωB97M-V single points on 2 structures in the DFT code, with a search for lower electronic states (126 atoms): 2,299 s on 16 vCPUs (Intel Xeon).", "r²SCAN+rVV10 force constants by finite differences in the DFT code, 4 runs (118 to 126 atoms): 241 to 1,824 s each on 16 vCPUs (AMD EPYC, Intel Xeon).", "r²SCAN+rVV10 force constants by finite differences in the DFT code (8 atoms): 633 s on 8 vCPUs (Intel Xeon)."]}